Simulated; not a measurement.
{"formula": "Cu2TaF8", "space_group": "P-3m1", "property": "magnetic moments under pressure", "method": {"name": "r²SCAN, from cells of slightly less and more volume with the shape and atoms relaxed, at 0 K", "program": "dft", "known_error": "In our tests of r²SCAN on three strongly magnetic metals, the net moment's fall with pressure was within 12% of the measured one in two of them, but three times too small in YFe₂, and in 29 crystals whose d ln m/d ln V was 1 or more, another meta-GGA found no magnetic order in half, and typically differed by a factor of two in the rest."}, "notes": ["The values leave out spin–orbit coupling.", "The remaining notes are on the crystal's structure and ground state.", "Without a U, r²SCAN can turn an insulating oxide or halide with moments into a metal.", "r²SCAN can give a metal moments that are too large, or that the real one lacks, and can choose the wrong order."], "caution": "Some of these results are doubtful; see the notes after them.", "structure": {"cell": {"a": 6.479, "c": 3.978}, "sites": [["Cu", "2d", "1/3", "2/3", 0.267], ["Ta", "1a", 0, 0, 0], ["F", "2d", "1/3", "2/3", 0.7659], ["F", "6i", 0.1437, 0.8563, 0.2557]], "relaxed_in": "r²SCAN", "starting_structure": "a calculated one from the Alexandria database"}, "values": {"log_moment_slope_with_log_volume": -0.19, "hydrostatic_bulk_modulus_GPa": 63.3}, "ground_state": {"method": "r²SCAN", "program": "dft", "energy_above_hull_meV_per_atom": 131, "magnetic_order": "ferromagnetic", "kind_of_order_is_decided_in_this_method": false}, "notes_on_the_results": {"notes": ["With 2% less and more volume (steps of 0.02 in ln V), and the shape and atoms relaxed, in the same magnetic order, the pressure changes by +1.35 and −1.18 GPa, which is a bulk modulus of 63.3 GPa. Each 1% of volume changes a by 0.44% and c by 0.11%.", "The integral of the spin density's size, which is 0.09 μB per atom, changes by +0.39% when squeezed and by −0.37% when stretched, so d ln m/d ln V is −0.19. The net moment doesn't change.", "In this method a strain lowers the structure's energy, so it is mechanically unstable, and these results are for it with its symmetry kept.", "The remaining notes are on the crystal's structure and ground state.", "The magnetic order is undecided, since the lowest states are too close to rank with confidence.", "The Cu ions lie on a symmetry axis and, by a rough count from the net moment, may have their d level partly filled, and no run started from a Jahn–Teller distortion that alternates from ion to ion. So r²SCAN could have missed a gap that needs such a distortion, or an order of the orbitals or charges.", "The ground state's Fermi level lies about 0.6 eV above a gap of about 0.5 eV, with 1 electron between them for every 11 atoms, and about 0.5 eV below a gap of about 0.6 eV, with 1 hole between them for every 11 atoms."]}, "run_times": {"this_property": ["r²SCAN relaxation in a fixed cell, 5 runs (11 atoms, 832 k-points, spin-polarised): from 9 s (1 step) to 27 s (3 steps) on 16 vCPUs, summing to 88 s."]}}